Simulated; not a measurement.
{"formula": "PmGdO2I2", "space_group": "P4mm", "property": "band gap", "method": {"name": "HSE06, without phonons or spin–orbit coupling, but for the values that name the coupling", "program": "our DFT code", "known_error": "In our tests on crystals other than halides to which it gave 4 to 6 eV, HSE06 missed 14 measured band gaps by 0.4 eV on average, nearly always too narrow, and 28 edges of absorption by as much, either way."}, "notes": ["Whether the gap is direct is judged in the zone of the magnetic cell, which is twice as large as the crystal's primitive cell and folds its bands.", "Real 4f levels can lie within the gap, and absorb light below it.", "That is with the moments along c, and is only an estimate, since a magnet's band edges may be other states in the two methods.", "The remaining notes are on the crystal's structure and ground state.", "Pm is calculated as trivalent, with its 4f electrons held in the core, so their moment and levels are left out. Its PAW file is pslibrary's, regenerated with an added f projector that was set by agreement with VASP.", "The ground state's values with spin–orbit coupling are our DFT code's without it, plus the changes that VASP finds in r²SCAN, since our DFT code can't add it with our PAW files that hold 4f electrons in the core.", "r²SCAN+rVV10 can choose the wrong magnetic order, or give one to a crystal that really has none."], "caution": "The crystal's structure or ground state is in some doubt; see the notes after the results.", "values": {"band_gap_eV": 4.54, "gap_type": "indirect", "least_direct_gap_eV": 4.59, "band_gap_with_spin_orbit_eV": 4.13}, "structure": {"cell": {"a": 3.999, "c": 9.203}, "sites": [["Pm", "1a", 0, 0, 0], ["Gd", "1b", 0.5, 0.5, 0.2469], ["O", "2c", 0.5, 0, 0.127], ["I", "1a", 0, 0, 0.4505], ["I", "1b", 0.5, 0.5, 0.7956]], "relaxed_in": "r²SCAN+rVV10", "starting_structure": "a calculated one from the Open Quantum Materials Database"}, "ground_state": {"method": "r²SCAN+rVV10", "program": "our DFT code", "energy_above_hull_meV_per_atom": 2, "band_gap_eV": 3.68, "band_gap_with_spin_orbit_eV": 3.28, "magnetic_order_without_the_4f_moments_of_Pm": "antiferromagnetic"}, "notes_on_the_results": {"notes": ["The gap with spin–orbit coupling is HSE06's, less the 0.41 eV that the coupling takes from the gap in VASP's r²SCAN on this structure.", "The remaining notes are on the crystal's structure and ground state.", "The ground state's band edges weren't searched for again with spin–orbit coupling, so its gap with that may be too wide."]}, "run_times": {"this_property": ["Our DFT code, HSE06 single point with band energies (12 atoms, 18 k-points, bands at 8 k-points, spin-polarised): 4.5 min on 16 vCPUs (Intel Xeon)."]}}